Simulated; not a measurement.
{"formula": "Rb2KPuCl6", "space_group": "P2_1/c", "property": "magnetic ground state among collinear orders", "method": {"name": "r²SCAN+rVV10", "program": "dft", "known_error": "On compounds of Ce, Yb and the actinides in our tests, it told rightly whether a magnet has a net moment or is an antiferromagnet in 29 of 41, and gave moments to 30 of 43 that have no magnetic order."}, "notes": ["The moments are spins alone, and a site's is that within a sphere whose radius is about 0.4 of its atom's shortest bond.", "The values with spin–orbit coupling rest on a further run, with no atom moved and the spins started along c. All the others leave it out. A small change in an actinide's spin doesn't show that the coupling matters little.", "A partly filled 5f shell has several states in r²SCAN, and a calculation can end in one that is up to 0.1 eV per atom above the lowest, with another gap and another ranking of the magnetic orders.", "The moments on plutonium are the spins alone, without the orbital moment, which opposes the spin and is usually as large or larger. The real moments on plutonium, and their order, may be quite different, or they may vanish. With five 5f electrons plutonium's real moment is about 1 μB at most, and with six it is zero, so a larger spin here doesn't mean a larger real moment.", "r²SCAN puts the filled 5f levels of plutonium too high and the empty ones too low, so the real gap may be much wider than r²SCAN's, as it was by 1.5 to 2 eV in our tests of three dioxides.", "With spin–orbit coupling a gap in r²SCAN+rVV10 is usually too narrow, so it needn't be nearer the real one than the gap without."], "caution": "Some of these results are doubtful; see the notes after them.", "structure": {"cell": {"a": 7.446, "b": 8.085, "c": 13.065, "beta": 123.67}, "sites": [["Rb", "4e", 0.2191, 0.0782, 0.7494], ["K", "2a", 0, 0, 0], ["Pu", "2d", 0.5, 0, 0.5], ["Cl", "4e", 0.1501, 0.1793, 0.4468], ["Cl", "4e", 0.2682, 0.715, 0.4395], ["Cl", "4e", 0.3774, 0.0422, 0.2625]], "relaxed_in": "r²SCAN+rVV10", "starting_structure": "a calculated one from the Alexandria database"}, "values": {"magnetic_order": "ferromagnetic", "kind_of_order_is_decided_in_this_method": false, "net_moment_μB_per_formula_unit": 5.0, "magnetisation_T": 0.18, "site_moments_μB": {"Pu": 4.7}, "with_spin_orbit": {"sizes_of_spin_moments_μB": {"Pu": 4.55}, "net_spin_moment_μB_per_formula_unit": 4.86}, "without_it_on_the_same_k_points": {"sizes_of_spin_moments_μB": {"Pu": 4.7}, "net_spin_moment_μB_per_formula_unit": 5.0}, "list_of_orders": [{"order": "spins opposed in none of the Pu–Pu pairs at 7.45 Å and all at 7.68 Å", "energy_meV_per_magnetic_atom": -1.8}, {"order": "spins opposed in all of the Pu–Pu pairs at 7.45 Å and none at 7.68 Å", "energy_meV_per_magnetic_atom": -0.9}, {"order": "spins opposed in none of the Pu–Pu pairs at 7.45 Å and half at 7.68 Å", "energy_meV_per_magnetic_atom": -0.4}, {"order": "parallel spins", "energy_meV_per_magnetic_atom": 0}]}, "ground_state": {"method": "r²SCAN+rVV10", "program": "dft", "energy_above_hull_meV_per_atom": 31}, "notes_on_the_results": {"notes": ["By their coarse meshes of k-points, the list's energies can be several meV off.", "The magnetic order is undecided, since the lowest states are too close to rank with confidence. One of them has opposed spins and no net moment, and the values are for another.", "This is the lowest state found from six collinear starts. The list's distances and energies, per Pu, are from rougher runs with fewer k-points, on the structure relaxed from parallel spins. The differences below zero are too small for those runs to tell, and the lowest had no final run. The list leaves out further states, from +7.0 up."]}}